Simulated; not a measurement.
{"formula": "BiB3S6", "space_group": "P1", "property": "Bader charges", "method": {"name": "r²SCAN, with Bader's analysis of the density", "program": "our DFT code", "known_error": "In our tests on over 100 crystals, our DFT code's and VASP's mean charges of an element differed by 0.01 e in the median, and by about 0.3 e at most, in perchlorates, where our DFT code's match a calculation with all the electrons."}, "notes": ["Sites are numbered by element in the order of the structure's list, and are given only where an element's atoms differ by 0.05 e or more.", "A Bader charge is not an oxidation state: in a salt it's usually smaller, and in an alloy it also counts how the atoms share the space.", "Our own script averages the atoms' charges, and gives any maximum of the density on a bond between two like atoms of a non-metal or metalloid to those atoms.", "The values leave out spin–orbit coupling.", "The remaining notes are on the crystal's structure and ground state.", "Without spin–orbit coupling, the gap in r²SCAN of a compound of Pb, Bi or Po can be far wider than the real one, as it is in PbTe and Bi₂Te₃.", "With spin–orbit coupling a gap in r²SCAN is usually too narrow, so it needn't be nearer the real one than the gap without."], "structure": {"cell": {"a": 4.592, "b": 5.481, "c": 7.775, "alpha": 98.65, "beta": 92.38, "gamma": 114.33}, "sites": [["Bi", "1a", 0, 0, 0], ["B", "1a", 0.4475, 0.2428, 0.6632], ["B", "1a", 0.6951, 0.799, 0.5255], ["B", "1a", 1.0014, 0.3789, 0.3986], ["S", "1a", 0.0898, 0.0817, 0.461], ["S", "1a", 0.3509, 0.4125, 0.8664], ["S", "1a", 0.3748, 0.6493, 0.3341], ["S", "1a", 0.5479, 0.9527, 0.723], ["S", "1a", 0.7292, 0.2589, 0.1815], ["S", "1a", 0.8214, 0.5234, 0.5949]], "relaxed_in": "r²SCAN", "starting_structure": "a calculated one from the Open Quantum Materials Database"}, "values": {"mean_charges_e": {"Bi": 1.33, "B": 1.59, "S": -1.02}, "charges_of_unlike_sites_e": {"S1": -1.03, "S2": -0.95, "S3": -1.08, "S4": -1.05, "S5": -0.9, "S6": -1.1}, "mean_basin_volumes_Å3": {"Bi": 25.5, "B": 3.8, "S": 23.0}}, "ground_state": {"method": "r²SCAN", "program": "our DFT code", "energy_above_hull_meV_per_atom": 92, "magnetic_order": "none"}, "run_times": {"this_property": ["Our DFT code, r²SCAN single point with Bader charges (10 atoms, 280 k-points): 13 s on 16 vCPUs (AMD EPYC)."]}}